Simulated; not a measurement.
{"formula": "Sr2Au2Ge3", "space_group": "Cmcm", "property": "Bader charges", "method": {"name": "r²SCAN, with Bader's analysis of the density", "program": "our DFT code", "known_error": "In our tests on over 100 crystals, our DFT code's and VASP's mean charges of an element differed by 0.01 e in the median, and by about 0.3 e at most, in perchlorates, where our DFT code's match a calculation with all the electrons."}, "notes": ["Sites are numbered by element in the order of the structure's list, and are given only where an element's atoms differ by 0.05 e or more.", "A Bader charge is not an oxidation state: in a salt it's usually smaller, and in an alloy it also counts how the atoms share the space.", "Our own script averages the atoms' charges, and gives any maximum of the density on a bond between two like atoms of a non-metal or metalloid to those atoms.", "Electrons between the atoms, as in an electride, count as an atom's unless the density has a maximum there.", "The values leave out spin–orbit coupling."], "values": {"mean_charges_e": {"Sr": 1.4, "Au": -0.71, "Ge": -0.46}, "charges_of_unlike_sites_e": {"Ge1": -0.11, "Ge2": -0.63}, "mean_basin_volumes_Å3": {"Sr": 18.8, "Au": 25.2, "Ge": 24.4}}, "structure": {"cell": {"a": 4.641, "b": 19.463, "c": 7.134}, "sites": [["Sr", "4c", 0, 0.0607, 0.25], ["Sr", "4c", 0, 0.84, 0.25], ["Au", "8f", 0, 0.3174, 0.5548], ["Ge", "4c", 0, 0.2283, 0.25], ["Ge", "8f", 0, 0.4437, 0.0771]], "relaxed_in": "r²SCAN", "starting_structure": "a calculated one from the Alexandria database"}, "ground_state": {"method": "r²SCAN", "program": "our DFT code", "energy_above_hull_meV_per_atom": 66, "magnetic_order": "none"}, "run_times": {"this_property": ["Our DFT code, r²SCAN single point with Bader charges (14 atoms, 360 k-points): 13 s on 16 vCPUs (AMD EPYC)."]}}